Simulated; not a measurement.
{"formula": "C14H14FeO7", "space_group": "P2_1", "property": "effective masses", "method": {"name": "r²SCAN+rVV10 without spin–orbit coupling or phonons, as the bare bands' conductivity masses, averaged over each edge's carriers at 300 K", "program": "The DFT code and BoltzTraP2 26.3.1"}, "notes": ["A carrier's mass is the harmonic mean over directions.", "The distance to the next band is the least at one k-point, among the states within 0.1 eV of the edge.", "A density-of-states mass gives the effective density of states at 300 K, and can lie under the conductivity mass where a band isn't parabolic.", "Values are capped at 50 mₑ. A heavier mass is only rough, and the interpolation's noise can make it far too light.", "Coordinates of k are in the reciprocal axes of the conventional cell.", "The remaining notes are on the crystal's structure and ground state.", "In a crystal of molecules, the gap in r²SCAN+rVV10 was typically 35 to 45% narrower than by G₀W₀ in our tests."], "caution": "Some of these results are doubtful; see the notes after them.", "values": {"electron_mass_mₑ": 13, "electron_masses_by_direction_mₑ": {"along b": 4.6, "along a": 46, "normal to the ab plane": "over 50"}, "electron_density_of_states_mass_mₑ": 16, "effective_density_of_conduction_states_at_300_K_per_cm3": 1.6e+21, "conduction_bottom_at": "zone-boundary point k = (0, 0.5, 0)", "distance_to_the_next_conduction_band_eV": 0.0, "hole_mass_mₑ": "over 50", "hole_masses_by_direction_mₑ": {"along b": 33, "at 4° from [10−1]": "over 50", "at 7° from [101]": "over 50"}, "hole_density_of_states_mass_mₑ": 24, "effective_density_of_valence_states_at_300_K_per_cm3": 3e+21, "valence_top_at": "near k = (0.15, 0.38, 0.34)", "distance_to_the_next_valence_band_eV": 0.0}, "structure": {"cell": {"a": 9.948, "b": 7.056, "c": 10.472, "beta": 110.22}, "sites": [["Fe", "2a", 0.1367, 0.0055, 0.3119], ["H", "2a", 0.2198, 0.1157, 0.0943], ["H", "2a", 0.1861, 0.7735, 0.0506], ["H", "2a", 0.2063, 0.5205, 0.6916], ["H", "2a", 0.2127, 0.5673, 0.2323], ["H", "2a", 0.2886, 0.7146, 0.801], ["H", "2a", 0.288, 0.4644, 0.0372], ["H", "2a", 0.3221, 0.0005, 0.7496], ["H", "2a", 0.3299, 0.2421, 0.7101], ["H", "2a", 0.3408, 0.1722, 0.8773], ["H", "2a", 0.3678, 0.2354, 0.328], ["H", "2a", 0.3959, 0.543, 0.7541], ["H", "2a", 0.4019, 1.0098, 0.5239], ["H", "2a", 0.4442, 0.3278, 0.1157], ["H", "2a", 0.4361, 0.4795, 0.9795], ["C", "2a", 0.0016, 0.8576, 0.2063], ["C", "2a", 0.0544, 0.2231, 0.2483], ["C", "2a", 0.088, 0.0332, 0.4592], ["C", "2a", 0.2527, 0.0163, 0.1785], ["C", "2a", 0.2753, 0.8167, 0.1414], ["C", "2a", 0.2815, 0.65, 0.4931], ["C", "2a", 0.2862, 0.781, 0.3842], ["C", "2a", 0.2934, 0.6794, 0.2604], ["C", "2a", 0.295, 0.6209, 0.7207], ["C", "2a", 0.3343, 0.0884, 0.3098], ["C", "2a", 0.3511, 0.9643, 0.4195], ["C", "2a", 0.3705, 0.1358, 0.7896], ["C", "2a", 0.4047, 0.4645, 0.0688], ["C", "2a", 0.4691, 0.623, 0.1694], ["O", "2a", -0.0024, 0.3603, 0.2], ["O", "2a", 0.0502, 0.0597, 0.5494], ["O", "2a", 0.0854, 0.2637, 0.867], ["O", "2a", 0.2752, 0.4787, 0.4822], ["O", "2a", 0.2877, 0.7412, 0.608], ["O", "2a", 0.4072, 0.8015, 0.1152], ["O", "2a", 0.4327, 0.5987, 0.2886]], "relaxed_in": "r²SCAN+rVV10", "starting_structure": "a measured one from the Crystallography Open Database"}, "ground_state": {"method": "r²SCAN+rVV10", "program": "dft", "energy_above_hull_meV_per_atom": 257, "magnetic_order": "none"}, "notes_on_the_results": {"notes": ["The conduction band comes within 0.02 eV of its bottom at the zone-boundary point k = (0, 0.5, 0.5) too.", "Electrons, whose edge lies at the zone-boundary point k = (0, 0.5, 0): 4.62 mₑ along b, 46.5 along a and 650 normal to the ab plane, with a harmonic mean of 12.5. Their band comes within 0.02 eV of that edge at the zone-boundary point k = (0, 0.5, 0.5), where the gap counts as direct. Their density-of-states mass, with all bands and valleys, is 15.8 mₑ. Two bands meet at the edge, to within 5 meV.", "The valence band comes within 0.02 eV of its top at the zone-boundary point k = (0, 0.5, 0.5) too.", "Holes, whose edge lies at a point near k = (0.15, 0.38, 0.34): 33.0 mₑ along b, 86 at 4° from [10−1] and over 400 at 7° from [101], with a harmonic mean of 68. Their band comes within 0.02 eV of that edge at the zone-boundary point k = (0, 0.5, 0.5), where the gap counts as direct. Their density-of-states mass, with all bands and valleys, is 24.3 mₑ. At the edge's own wavevector, the next band lies 0.02 eV lower. Among the states within 0.1 eV of the edge, that vertical distance falls to zero.", "HSE06 puts the valence top at zone-boundary point k = (0, 0.5, 0), so the holes' masses may differ from these.", "The remaining notes are on the crystal's structure and ground state.", "Its volume ends 6% smaller than in the measured structure from which it began. The calculation leaves out thermal and zero-point expansion."], "on_the_method": {"known_error": "We have no test on crystals of molecules or on bands as narrow as its electrons' and holes', whose masses depend strongly on the functional, and whose real carriers often hop as small polarons."}}, "run_times": {"this_property": ["r²SCAN+rVV10 single point with band energies, 6 runs (72 atoms, 18 k-points): from 15 s (bands at 2 k-points) to 5.1 min (bands at 320 k-points) on 16 vCPUs (Intel Xeon), summing to 13 min.", "BoltzTraP2, band interpolation and Boltzmann transport (72 atoms, 7 bands, 200 irreducible k-points): 3 s on 4 vCPUs (AMD EPYC).", "Together these used 3.5 vCPU-hours."]}}